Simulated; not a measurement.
{"formula": "La5Zn2Sb", "space_group": "I4/mcm", "property": "Mössbauer parameters", "of": {"nucleus": "121Sb"}, "method": {"name": "r²SCAN", "program": "dft", "known_error": "These runs use the DFT code's usual PAW data, as the ground state did."}, "notes": ["The parameters are for atoms at rest. Velocities are for the γ ray of 37.13 keV. The coupling is eQVzz, for the ground level's tabulated quadrupole moment Q of −543 mb (Stone, IAEA, INDC(NDS)-0833, 2021).", "The hyperfine field rests on the calculated magnetic order, leaves out its orbital and dipolar parts, and isn't given as a value. At Sb in Pd₂MnSb it was 15% too large (Phys. Rev. C 13, OSTI 7362589).", "Spin–orbit coupling is left out, which can move the gradients at and beside Sb. In our tests it moved some heavy elements' by next to nothing, and Bi's in Bi₂Se₃ by over half.", "The gradients are those of the magnetic state, whose order, uneven filling of the orbitals or slight distortion can give a site a gradient or an asymmetry that the structure's symmetry forbids."], "caution": "The crystal's structure or ground state is in some doubt; see the notes after the results.", "structure": {"cell": {"a": 8.67, "c": 13.109}, "sites": [["La", "4c", 0, 0, 0], ["La", "16l", 0.1562, 0.6562, 0.1445], ["Zn", "8h", 0.3607, 0.8607, 0], ["Sb", "4a", 0, 0, 0.25]], "relaxed_in": "r²SCAN", "starting_structure": "a calculated one from the Alexandria database"}, "values": {"sites": {"Sb": {"isomer_shift_mm_per_s": 1.29, "quadrupole_coupling_mm_per_s": 6.38, "Vzz_1e21_V_per_m2": -14.6, "asymmetry": 0, "Vzz_axis": "along c (towards a neighbouring La)", "contact_hyperfine_field_T": null}}}, "ground_state": {"method": "r²SCAN", "program": "dft", "energy_above_hull_meV_per_atom": 26, "magnetic_order": "ferromagnetic"}, "notes_on_the_results": {"notes": ["At Sb the calculation gives a contact hyperfine field of +3.7 T, counted as positive along the crystal's net spin moment.", "By Löwdin's projections in the DFT code, Sb's valence shell holds 1.55 s and 3.84 p electrons, of which the p orbital along the axis of Vzz holds 1.33 electrons, and the two across it 1.25 each on average. These counts move charge from anions to cations, so they compare only between sites with like neighbours, and to about 0.03 electron. In our tests an imbalance of under 0.2 electron followed the gradient poorly. In a few test crystals an s electron was worth about −19 mm/s of shift, and a p electron +1.", "The isomer shift is against InSb, from the density at the nucleus by a straight line that is fitted to the measured shifts of 16 sites. How well it ranks similar crystals hasn't been tested.", "The remaining notes are on the crystal's structure and ground state.", "DFT often gives a metal weak moments that the real one lacks, so this one's may not be real."]}, "run_times": {"this_property": ["r²SCAN single point with electric field gradients (16 atoms, 432 k-points, spin-polarised): 7.7 min on 16 vCPUs (Intel Xeon).", "r²SCAN single point with electric field gradients on a coarser k-mesh as a check (16 atoms, 200 k-points, spin-polarised): 5.3 min on 4 vCPUs (Intel Xeon).", "r²SCAN single point, 2 runs (16 atoms, 200 k-points, spin-polarised): 90 to 94 s each on 16 vCPUs (AMD EPYC).", "Together these used 3.2 vCPU-hours."]}}